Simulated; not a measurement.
{"formula": "SbBO3", "space_group": "C2/c", "property": "Mössbauer parameters", "of": {"nucleus": "121Sb"}, "method": {"name": "r²SCAN+rVV10", "program": "dft", "known_error": "In our tests its isomer shifts missed 16 measured ones by 0.5 mm/s on average, and its quadrupole couplings missed 83 measured ones of various elements, three of them Sb's, by 10% in the median."}, "notes": ["The parameters are for atoms at rest. Velocities are for the γ ray of 37.13 keV. The coupling is eQVzz, for the ground level's tabulated quadrupole moment Q of −543 mb (Stone, IAEA, INDC(NDS)-0833, 2021).", "The isomer shift is against InSb, from the density at the nucleus by a straight line that is fitted to the measured shifts of 16 sites. In our tests that line put InSb itself at +0.47 mm/s, and not at zero. How well it ranks similar crystals hasn't been tested.", "Spin–orbit coupling is left out, which can move the gradients at and beside Sb. In our tests it moved some heavy elements' by next to nothing, and Bi's in Bi₂Se₃ by over half.", "The remaining notes are on the crystal's structure and ground state.", "The gap in r²SCAN+rVV10 is typically 20 to 30% too narrow, by our tests."], "caution": "The crystal's structure or ground state is in some doubt; see the notes after the results.", "values": {"sites": {"Sb": {"isomer_shift_mm_per_s": -4.51, "quadrupole_coupling_mm_per_s": 15.66, "Vzz_1e21_V_per_m2": -35.7, "asymmetry": 0.21, "Vzz_axis": "at 49° to its shortest bond (to O)"}}}, "structure": {"cell": {"a": 6.974, "b": 6.915, "c": 11.436, "beta": 98.56}, "sites": [["Sb", "8f", 0.1694, 0.1657, 0.1393], ["B", "8f", 0.1045, 0.2531, 0.6249], ["O", "8f", 0.0917, 0.2433, 0.9213], ["O", "8f", 0.1767, 0.3977, 0.6993], ["O", "8f", 0.2806, 0.3959, 0.4039]], "relaxed_in": "r²SCAN+rVV10", "starting_structure": "a calculated one from the Materials Project"}, "ground_state": {"method": "r²SCAN+rVV10", "program": "dft", "energy_above_hull_meV_per_atom": 89, "magnetic_order": "none"}, "notes_on_the_results": {"notes": ["By Löwdin's projections, Sb's valence shell holds 1.71 s and 1.77 p electrons, of which the p orbital along the axis of Vzz holds 0.79 electrons, and the two across it 0.49 each on average. These counts move charge from anions to cations, so they compare only between sites with like neighbours, and to about 0.03 electron. In our tests such counts followed large changes of a gradient, but not always those of about 10%. In a few test crystals an s electron was worth about −19 mm/s of shift, and a p electron +1.", "The remaining notes are on the crystal's structure and ground state.", "The crystal's relaxation moved far from the starting structure.", "The crystal's strongest bonds, judged by their lengths, formed layers before its relaxation, and now form a three-dimensional network.", "Another structure of this formula, one built by analogy with a form of BiBO₃, in space group P2_1/c, lies 55 meV per atom below the crystal."]}, "run_times": {"this_property": ["r²SCAN+rVV10 single point with electric field gradients (20 atoms, 180 k-points): 13 s on 16 vCPUs (Intel Xeon).", "r²SCAN+rVV10 single point (20 atoms, 180 k-points): 32 s on 16 vCPUs (Intel Xeon).", "Together these used 12 vCPU-minutes."]}}